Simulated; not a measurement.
{"series": "Knocking Hf, kicked with all its shared ligands, off bare amorphous HfO₂, along the normal, after a modification (O replaced by 2 Cl)", "what_changes": "the coverage, and with it the site", "about": "These values are gathered from the members' own records, and the series may have further members that aren't given here. A pair of members is compared in the methods that have both. The methods disagree on it if two put it in opposite orders, each by more than any stated margin, and it's otherwise too close to tell if one is within that margin. Signs are counted likewise. A percentage is null where the mean size is within the margin. Agreement between methods doesn't show that they're right.", "quantities": [{"quantity": "the least kick that takes it off, in eV", "methods_and_checks": ["Molecular dynamics in r²SCAN in VASP, on few k-points, with each threshold found to within 3%. Where surfaces are compared, each has one site, chosen for its few bonds to the host, and beside a foreign atom if any is. It needn't be the easiest site. A group's atoms all get the same velocity, and the threshold for a recoil of just one of them could be quite different. A sample was searched again in other functionals. Three thresholds in r²SCAN were checked against electron-beam damage. A threshold's largest part is the energy to free an atom, which was checked by 24 elements' cohesive energies, without zero-point or spin–orbit terms. In r²SCAN those are a mean of 0.36 eV (6%) off, and the differences between elements 0.51 eV (25%), of which 94% have the right sign. The three thresholds meet the marks that were set beforehand, and those differences miss theirs, of 20%. Neither check has a surface of this sort, so it's unchecked."], "members": [{"member": "3 in the cell, or 2.5 per nm²: HfCl₄ from atom 63, with 6 bonds to Hf and O", "note": "Its own record lists doubts.", "r²SCAN": 12.3}, {"member": "6 in the cell, or 5.0 per nm²: HfCl₄ from atom 79, with 3 bonds to Cl, Hf and O", "note": "Its own record lists doubts.", "r²SCAN": 2.49}, {"member": "9 in the cell, or 7.5 per nm²: HfCl₄ from atom 93, with 3 bonds to Cl and Hf", "note": "Its own record lists doubts.", "r²SCAN": 5.61}]}, {"quantity": "the frozen removal energy, in eV", "methods_and_checks": ["In VASP, on few k-points. The energy to take the kicked atoms far away with every atom frozen, theirs and the slab's, as single points on the r²SCAN structure. The slab and the free atoms are each neutral, and each the lowest that a few starting spins led to. The other methods start from r²SCAN's electronic states, and only rVV10 has long-range dispersion. Nothing relaxes, so it's more than a desorption energy. It can't be measured."], "members": [{"member": "3 in the cell, or 2.5 per nm²: HfCl₄ from atom 63, with 6 bonds to Hf and O", "note": "Its own record lists doubts.", "r²SCAN": 14.2, "r²SCAN+rVV10": 14.83, "PBEsol": 13.55, "RPBE": 11.37, "HSE06": 13.97}, {"member": "6 in the cell, or 5.0 per nm²: HfCl₄ from atom 79, with 3 bonds to Cl, Hf and O", "note": "Its own record lists doubts.", "r²SCAN": 3.89, "r²SCAN+rVV10": 4.47, "PBEsol": 3.71, "RPBE": 2.38, "HSE06": 3.54}, {"member": "9 in the cell, or 7.5 per nm²: HfCl₄ from atom 93, with 3 bonds to Cl and Hf", "note": "Its own record lists doubts.", "r²SCAN": 3.85, "r²SCAN+rVV10": 4.27, "PBEsol": 3.77, "RPBE": 2.6, "HSE06": 3.59}], "agreement": {"margin": 0.1, "all methods": {"on_each_member's_sign": {"agree": 3, "disagree": 0}, "on_each_pair's_order": {"agree": 2, "disagree": 1}}, "r²SCAN+rVV10 against r²SCAN": {"on_each_member's_sign": {"agree": 3, "disagree": 0}, "on_each_pair's_order": {"agree": 2, "disagree": 0, "too_close_to_tell": 1}, "mean_difference": 0.543, "mean_absolute_difference_as_percent_of_the_mean_size": 7.4, "mean_absolute_difference_in_changes_between_members_as_percent_of_their_mean_size": 2.0}, "PBEsol against r²SCAN": {"on_each_member's_sign": {"agree": 3, "disagree": 0}, "on_each_pair's_order": {"agree": 2, "disagree": 0, "too_close_to_tell": 1}, "mean_difference": -0.303, "mean_absolute_difference_as_percent_of_the_mean_size": 4.1, "mean_absolute_difference_in_changes_between_members_as_percent_of_their_mean_size": 5.5}, "RPBE against r²SCAN": {"on_each_member's_sign": {"agree": 3, "disagree": 0}, "on_each_pair's_order": {"agree": 2, "disagree": 0, "too_close_to_tell": 1}, "mean_difference": -1.86, "mean_absolute_difference_as_percent_of_the_mean_size": 25.5, "mean_absolute_difference_in_changes_between_members_as_percent_of_their_mean_size": 15.3}, "HSE06 against r²SCAN": {"on_each_member's_sign": {"agree": 3, "disagree": 0}, "on_each_pair's_order": {"agree": 2, "disagree": 0, "too_close_to_tell": 1}, "mean_difference": -0.28, "mean_absolute_difference_as_percent_of_the_mean_size": 3.8, "mean_absolute_difference_in_changes_between_members_as_percent_of_their_mean_size": 1.2}}}]}